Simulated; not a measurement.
{"material": "amorphous Zn₀.₈B₀.₂O₁.₁ on Si", "family": "amorphous insulators on silicon, germanium and other cubic channels", "design": {"channel": "Si", "host": "Zn", "guest": "B", "share": 0.2, "nitrogen": 0}, "what": "one periodic stack of amorphous Zn₀.₈B₀.₂O₁.₁ and Si(001), with two interfaces", "formula": "Zn56B14O93Si88", "method": "A stack is periodic, with two abrupt interfaces on Si(001), and has no native oxide, interlayer, hydrogen or fixed charge. The insulator has just enough extra anions to take the electrons of the faces' cut bonds. The insulator was melted and quenched between the faces by the learned potential PET-MAD, with every mass set to 25 u, under restraints that keep the channel whole, its back bonds free of anions, the anions apart and the film unpolarised. Then r²SCAN relaxed it for up to about eight steps at one k-point, with the channel's inner planes held, and lined up the two sides by the potentials at their atoms. The insulator's edges are medians over 6 cells of the glass alone, which PET-MAD quenched and r²SCAN relaxed. They are from PBE0 with 1/ε∞ of exact exchange, in one snapshot of PET-MAD's zero-point and 300 K vibrations. The channel's edges are HSE06's at r²SCAN's lattice, with the valence edge raised as spin–orbit coupling raises r²SCAN's. The code is our DFT code, but for the channel's lattice and spin–orbit shift and the glass's ε∞, which are VASP's.", "check_against_measurements": {"summary": "This method failed its check, against internal photoemission from one group on 12 channels and photoemission from seven groups on silicon. Between channels, a change in the insulator's conduction edge over the channel's valence edge was 0.68 eV off (root mean square), where 0.5 was allowed and predicting no change gives 0.70. A change of insulator was 0.69 eV off for electrons, against 0.64, and 0.87 for holes, against 0.92. Without silica, both were about twice as far off as predicting no change. Against internal photoemission, the conduction edges of insulators other than silica lay 0.5 eV too low on silicon, on average, and 0.5 eV too high on germanium. Barriers for holes were 0.7 eV too high on average, and Al₂O₃'s and HfO₂'s on silicon 0.9 to 2.3 eV too high. Nine of the alloy channels weren't compared, SiGe among them. The channel's gap, which the barrier for electrons subtracts, is unchecked, as are the density, the permittivity and the bonds.", "properties": {}}, "caveats": ["The potential feels no long-range field, and it sets where the ions near the interface end up, and so the interface's dipole. Melting eight pairs again in r²SCAN moved their mean barriers by up to 0.7 eV, and the standard errors leave that out.", "A stack has a gap if r²SCAN gives it over 0.3 eV at its one k-point. The others are averaged in, and the mean is unsound if they are the majority.", "By our own rule, a cell is partly crystallised if its cations' strongest Bragg peak is over half a perfect crystal's. Glassy ones have 0.15 to 0.4 of it, and some lie between.", "The hybrid's gaps of these glasses can miss those of real films by about 2 eV either way. Silica's is 9.9 eV against a measured 8.9 (Afanas'ev and Stesmans, 2000)."], "this_stack": {"electron_barrier_ev": null, "hole_barrier_ev": null, "r2scan_gap_at_one_k_point_ev": 0.038}, "mean_of_all_stacks": {"electron_barrier_ev": null, "hole_barrier_ev": null, "percent_with_a_gap": 40.0}, "partly_crystallised": false, "strongest_bragg_peak_of_the_cations": 0.181, "mean_atom_of_the_channel_faces": {"bonds_to_insulator_anions": 2.062, "bonds_to_insulator_cations": 0.0, "bonds_along_the_face": 0.0, "share_with_under_four_bonds": 0.0}, "largest_force_left_ev_angstrom": 0.104, "quench_ps": 15.0, "structure_from_learned_potential": {"lattice_angstrom": [[10.88, 0.0, 0.0], [0.0, 10.88, 0.0], [0.0, 0.0, 33.157]], "sites_fractional": [["Si", 0.0221, 0.029, 0.4097], ["Si", 0.2313, 0.2342, 0.405], ["Si", 0.0496, 0.5559, 0.4151], ["Si", 0.2538, 0.757, 0.3972], ["Si", 0.4443, 0.9663, 0.4102], ["Si", 0.7499, 0.2665, 0.419], ["Si", 0.5254, 0.516, 0.4143], ["Si", 0.7231, 0.7344, 0.416], ["Si", 0.1219, 0.3885, 0.3716], ["Si", 0.3695, 0.1209, 0.3658], ["Si", 0.118, 0.8856, 0.3648], ["Si", 0.3843, 0.6165, 0.3678], ["Si", 0.6288, 0.3761, 0.3713], ["Si", 0.8633, 0.13, 0.3738], ["Si", 0.6156, 0.875, 0.3737], ["Si", 0.8776, 0.6324, 0.3754], ["Si", 0.9946, 0.2539, 0.3311], ["Si", 0.2481, 0.0011, 0.3247], ["Si", 0.9939, 0.7502, 0.3285], ["Si", 0.2515, 0.4979, 0.3279], ["Si", 0.5025, 0.2516, 0.3291], ["Si", 0.7464, 0.9991, 0.3313], ["Si", 0.5031, 0.7503, 0.3283], ["Si", 0.7557, 0.5026, 0.3308], ["Si", 0.125, 0.125, 0.2871], ["Si", 0.375, 0.375, 0.2871], ["Si", 0.125, 0.625, 0.2871], ["Si", 0.375, 0.875, 0.2871], ["Si", 0.625, 0.125, 0.2871], ["Si", 0.875, 0.375, 0.2871], ["Si", 0.625, 0.625, 0.2871], ["Si", 0.875, 0.875, 0.2871], ["Si", 0.0, 0.0, 0.2461], ["Si", 0.25, 0.25, 0.2461], ["Si", 0.0, 0.5, 0.2461], ["Si", 0.25, 0.75, 0.2461], ["Si", 0.5, 0.0, 0.2461], ["Si", 0.75, 0.25, 0.2461], ["Si", 0.5, 0.5, 0.2461], ["Si", 0.75, 0.75, 0.2461], ["Si", 0.125, 0.375, 0.2051], ["Si", 0.375, 0.125, 0.2051], ["Si", 0.125, 0.875, 0.2051], ["Si", 0.375, 0.625, 0.2051], ["Si", 0.625, 0.375, 0.2051], ["Si", 0.875, 0.125, 0.2051], ["Si", 0.625, 0.875, 0.2051], ["Si", 0.875, 0.625, 0.2051], ["Si", 0.0, 0.25, 0.1641], ["Si", 0.25, 0.0, 0.1641], ["Si", 0.0, 0.75, 0.1641], ["Si", 0.25, 0.5, 0.1641], ["Si", 0.5, 0.25, 0.1641], ["Si", 0.75, 0.0, 0.1641], ["Si", 0.5, 0.75, 0.1641], ["Si", 0.75, 0.5, 0.1641], ["Si", 0.125, 0.125, 0.123], ["Si", 0.375, 0.375, 0.123], ["Si", 0.125, 0.625, 0.123], ["Si", 0.375, 0.875, 0.123], ["Si", 0.625, 0.125, 0.123], ["Si", 0.875, 0.375, 0.123], ["Si", 0.625, 0.625, 0.123], ["Si", 0.875, 0.875, 0.123], ["Si", 0.0005, 0.9964, 0.0816], ["Si", 0.2485, 0.2514, 0.0811], ["Si", 0.0015, 0.4957, 0.0793], ["Si", 0.2562, 0.7459, 0.082], ["Si", 0.5077, 0.9935, 0.0806], ["Si", 0.7523, 0.2481, 0.0811], ["Si", 0.5002, 0.5006, 0.0826], ["Si", 0.7559, 0.7472, 0.0802], ["Si", 0.1285, 0.374, 0.0355], ["Si", 0.3792, 0.1221, 0.0431], ["Si", 0.1253, 0.8644, 0.0423], ["Si", 0.3822, 0.6243, 0.0393], ["Si", 0.6251, 0.3768, 0.0421], ["Si", 0.8782, 0.1223, 0.0396], ["Si", 0.6345, 0.869, 0.037], ["Si", 0.8808, 0.6239, 0.0372], ["Si", 0.0278, 0.2147, 0.9964], ["Si", 0.2373, 0.0086, 0.006], ["Si", 0.0402, 0.7178, 0.9959], ["Si", 0.2594, 0.5052, 0.9953], ["Si", 0.4711, 0.2764, 0.0042], ["Si", 0.7532, 0.0037, 0.9958], ["Si", 0.5277, 0.7246, 0.9955], ["Si", 0.7318, 0.5141, 0.9991], ["O", 0.0365, 0.9545, 0.7809], ["Zn", 0.9897, 0.0974, 0.4996], ["O", 0.9849, 0.9827, 0.4552], ["Zn", 0.8591, 0.0276, 0.5678], ["B", 0.6993, 0.0598, 0.7789], ["Zn", 0.8312, 0.5327, 0.8058], ["O", 0.0158, 0.7715, 0.9518], ["O", 0.7116, 0.3894, 0.7195], ["B", 0.1846, 0.3846, 0.8805], ["Zn", 0.5916, 0.426, 0.7669], ["O", 0.6432, 0.5742, 0.5775], ["O", 0.8255, 0.9645, 0.9549], ["O", 0.4457, 0.6486, 0.6927], ["O", 0.509, 0.4069, 0.8788], ["Zn", 0.1948, 0.4184, 0.5816], ["O", 0.8614, 0.3498, 0.4337], ["O", 0.1134, 0.7797, 0.844], ["Zn", 0.2849, 0.7884, 0.8291], ["O", 0.2971, 0.955, 0.9639], ["O", 0.0898, 0.8236, 0.6924], ["O", 0.3211, 0.9651, 0.6395], ["O", 0.3029, 0.1326, 0.5922], ["Zn", 0.6575, 0.3954, 0.5946], ["Zn", 0.4226, 0.2356, 0.5617], ["Zn", 0.0972, 0.6153, 0.8531], ["O", 0.2371, 0.2, 0.6811], ["Zn", 0.1381, 0.631, 0.5021], ["O", 0.6914, 0.1854, 0.9164], ["Zn", 0.0537, 0.16, 0.8933], ["O", 0.9379, 0.0157, 0.88], ["O", 0.4686, 0.6899, 0.5984], ["Zn", 0.6166, 0.1121, 0.6128], ["Zn", 0.1887, 0.5122, 0.6734], ["Zn", 0.3706, 0.0813, 0.6834], ["Zn", 0.3472, 0.6687, 0.9219], ["O", 0.6291, 0.617, 0.9848], ["Zn", 0.8089, 0.6092, 0.5986], ["O", 0.0866, 0.5233, 0.5487], ["O", 0.1278, 0.133, 0.4195], ["O", 0.1434, 0.6118, 0.9925], ["O", 0.0444, 0.9758, 0.6404], ["O", 0.8973, 0.6324, 0.5484], ["O", 0.3511, 0.0533, 0.7435], ["Zn", 0.3254, 0.1613, 0.8692], ["O", 0.6207, 0.6272, 0.4264], ["Zn", 0.9969, 0.9279, 0.9311], ["O", 0.035, 0.5298, 0.4631], ["O", 0.032, 0.2623, 0.6971], ["O", 0.0586, 0.352, 0.8818], ["O", 0.262, 0.3054, 0.8996], ["O", 0.3697, 0.0237, 0.9009], ["Zn", 0.4624, 0.9217, 0.7655], ["O", 0.634, 0.9275, 0.8781], ["Zn", 0.81, 0.2983, 0.7636], ["O", 0.1527, 0.6689, 0.4205], ["O", 0.6378, 0.0933, 0.9803], ["B", 0.2191, 0.2275, 0.8097], ["O", 0.3198, 0.3721, 0.5396], ["O", 0.8929, 0.4233, 0.5333], ["Zn", 0.6709, 0.1627, 0.5163], ["B", 0.5146, 0.7511, 0.7023], ["O", 0.8444, 0.3452, 0.8778], ["Zn", 0.9582, 0.3753, 0.4794], ["O", 0.4856, 0.444, 0.4556], ["O", 0.3444, 0.2607, 0.8179], ["O", 0.2974, 0.5258, 0.9456], ["O", 0.4591, 0.0412, 0.4517], ["Zn", 0.3811, 0.4861, 0.5001], ["Zn", 0.9697, 0.3647, 0.646], ["O", 0.5449, 0.8434, 0.6756], ["O", 0.6999, 0.0181, 0.8184], ["B", 0.4506, 0.0346, 0.4975], ["O", 0.4539, 0.3602, 0.7329], ["O", 0.4123, 0.1613, 0.5072], ["O", 0.0654, 0.2872, 0.6023], ["O", 0.4729, 0.7697, 0.9521], ["Zn", 0.1918, 0.7328, 0.7343], ["Zn", 0.9662, 0.7916, 0.5635], ["O", 0.181, 0.2578, 0.7715], ["O", 0.355, 0.9432, 0.5107], ["O", 0.5744, 0.0095, 0.5119], ["Zn", 0.095, 0.3846, 0.7423], ["O", 0.2916, 0.8236, 0.7718], ["Zn", 0.6409, 0.9967, 0.6963], ["B", 0.6174, 0.1733, 0.9494], ["Zn", 0.8297, 0.3004, 0.9357], ["Zn", 0.9182, 0.0024, 0.7431], ["Zn", 0.7078, 0.5034, 0.6699], ["O", 0.8068, 0.9171, 0.7054], ["O", 0.0606, 0.0291, 0.5537], ["Zn", 0.7696, 0.0237, 0.9001], ["O", 0.75, 0.6736, 0.7856], ["O", 0.0968, 0.0449, 0.7056], ["O", 0.153, 0.0204, 0.9142], ["B", 0.948, 0.4088, 0.8695], ["O", 0.7989, 0.6447, 0.693], ["O", 0.658, 0.2211, 0.4558], ["O", 0.5473, 0.1324, 0.6705], ["Zn", 0.4806, 0.2485, 0.4561], ["B", 0.5609, 0.6663, 0.5702], ["Zn", 0.4032, 0.7768, 0.5139], ["O", 0.5166, 0.2485, 0.9555], ["O", 0.8966, 0.7619, 0.6185], ["Zn", 0.8801, 0.5136, 0.7206], ["Zn", 0.2443, 0.2519, 0.5002], ["O", 0.4676, 0.5464, 0.7916], ["Zn", 0.6738, 0.8606, 0.5125], ["O", 0.3124, 0.6418, 0.4987], ["Zn", 0.4819, 0.8728, 0.9025], ["O", 0.8022, 0.1243, 0.7657], ["O", 0.2222, 0.4842, 0.8582], ["Zn", 0.575, 0.6907, 0.7976], ["O", 0.7691, 0.7939, 0.4584], ["Zn", 0.1848, 0.9387, 0.525], ["Zn", 0.4373, 0.5547, 0.6375], ["B", 0.0832, 0.9449, 0.6778], ["Zn", 0.3876, 0.5351, 0.7373], ["Zn", 0.9605, 0.276, 0.556], ["Zn", 0.1944, 0.989, 0.7614], ["O", 0.6001, 0.2451, 0.5706], ["O", 0.2766, 0.4904, 0.6276], ["O", 0.5385, 0.8624, 0.8169], ["O", 0.563, 0.7357, 0.5352], ["Zn", 0.9252, 0.8346, 0.4833], ["O", 0.7778, 0.0458, 0.6178], ["Zn", 0.4074, 0.3885, 0.9267], ["B", 0.9601, 0.5253, 0.5439], ["O", 0.1618, 0.1559, 0.8373], ["B", 0.3673, 0.036, 0.608], ["O", 0.4827, 0.0032, 0.5944], ["O", 0.0126, 0.5205, 0.6761], ["O", 0.8359, 0.8868, 0.5336], ["B", 0.1233, 0.1754, 0.6933], ["O", 0.7828, 0.4433, 0.9607], ["O", 0.0718, 0.2538, 0.5034], ["O", 0.8147, 0.4408, 0.6242], ["Zn", 0.0188, 0.9298, 0.8371], ["O", 0.8434, 0.1623, 0.5295], ["O", 0.9383, 0.4295, 0.7658], ["O", 0.6053, 0.0355, 0.7534], ["O", 0.3667, 0.3749, 0.9905], ["O", 0.1355, 0.1109, 0.9926], ["B", 0.2701, 0.0008, 0.9262], ["O", 0.9803, 0.2226, 0.9494], ["O", 0.3472, 0.8526, 0.4216], ["O", 0.3794, 0.7511, 0.8743], ["Zn", 0.3976, 0.4455, 0.8359], ["Zn", 0.9673, 0.6934, 0.6669], ["O", 0.562, 0.4296, 0.6465], ["O", 0.7118, 0.3895, 0.8072], ["Zn", 0.4623, 0.8464, 0.6246], ["Zn", 0.1231, 0.11, 0.6042], ["O", 0.0775, 0.7967, 0.5146], ["Zn", 0.5632, 0.3018, 0.6888], ["O", 0.3042, 0.2825, 0.4447], ["Zn", 0.8588, 0.9191, 0.6465], ["Zn", 0.3623, 0.2282, 0.7542], ["O", 0.9498, 0.5195, 0.8504], ["Zn", 0.7503, 0.7633, 0.7348], ["B", 0.6223, 0.9336, 0.8371], ["O", 0.5578, 0.77, 0.741], ["Zn", 0.6696, 0.3649, 0.8644], ["O", 0.2082, 0.5509, 0.7305]]}, "structure_after_r2scan": {"lattice_angstrom": [[10.88, 0.0, 0.0], [0.0, 10.88, 0.0], [0.0, 0.0, 33.157]], "sites_fractional": [["Si", 0.022, 0.0274, 0.4107], ["Si", 0.231, 0.2309, 0.4058], ["Si", 0.0516, 0.5506, 0.4146], ["Si", 0.2537, 0.7542, 0.398], ["Si", 0.4449, 0.9615, 0.4098], ["Si", 0.7517, 0.2619, 0.4184], ["Si", 0.5264, 0.5133, 0.4134], ["Si", 0.7235, 0.7293, 0.4148], ["Si", 0.1236, 0.3854, 0.3714], ["Si", 0.3698, 0.1186, 0.3664], ["Si", 0.118, 0.884, 0.3658], ["Si", 0.3837, 0.6143, 0.3681], ["Si", 0.6305, 0.3743, 0.3711], ["Si", 0.8644, 0.126, 0.3738], ["Si", 0.616, 0.8721, 0.3736], ["Si", 0.8797, 0.6294, 0.3754], ["Si", 0.9947, 0.2521, 0.3311], ["Si", 0.247, 0.9999, 0.3252], ["Si", 0.9945, 0.7498, 0.3287], ["Si", 0.2513, 0.4972, 0.3278], ["Si", 0.5022, 0.2502, 0.3293], ["Si", 0.746, 0.9975, 0.331], ["Si", 0.5017, 0.7485, 0.3284], ["Si", 0.7561, 0.5019, 0.3305], ["Si", 0.125, 0.125, 0.2871], ["Si", 0.375, 0.375, 0.2871], ["Si", 0.125, 0.625, 0.2871], ["Si", 0.375, 0.875, 0.2871], ["Si", 0.625, 0.125, 0.2871], ["Si", 0.875, 0.375, 0.2871], ["Si", 0.625, 0.625, 0.2871], ["Si", 0.875, 0.875, 0.2871], ["Si", 0.0, 0.0, 0.2461], ["Si", 0.25, 0.25, 0.2461], ["Si", 0.0, 0.5, 0.2461], ["Si", 0.25, 0.75, 0.2461], ["Si", 0.5, 0.0, 0.2461], ["Si", 0.75, 0.25, 0.2461], ["Si", 0.5, 0.5, 0.2461], ["Si", 0.75, 0.75, 0.2461], ["Si", 0.125, 0.375, 0.2051], ["Si", 0.375, 0.125, 0.2051], ["Si", 0.125, 0.875, 0.2051], ["Si", 0.375, 0.625, 0.2051], ["Si", 0.625, 0.375, 0.2051], ["Si", 0.875, 0.125, 0.2051], ["Si", 0.625, 0.875, 0.2051], ["Si", 0.875, 0.625, 0.2051], ["Si", 0.0, 0.25, 0.1641], ["Si", 0.25, 0.0, 0.1641], ["Si", 0.0, 0.75, 0.1641], ["Si", 0.25, 0.5, 0.1641], ["Si", 0.5, 0.25, 0.1641], ["Si", 0.75, 0.0, 0.1641], ["Si", 0.5, 0.75, 0.1641], ["Si", 0.75, 0.5, 0.1641], ["Si", 0.125, 0.125, 0.123], ["Si", 0.375, 0.375, 0.123], ["Si", 0.125, 0.625, 0.123], ["Si", 0.375, 0.875, 0.123], ["Si", 0.625, 0.125, 0.123], ["Si", 0.875, 0.375, 0.123], ["Si", 0.625, 0.625, 0.123], ["Si", 0.875, 0.875, 0.123], ["Si", 0.9998, 0.9973, 0.0821], ["Si", 0.2475, 0.252, 0.0818], ["Si", 0.9996, 0.4977, 0.0799], ["Si", 0.254, 0.748, 0.0822], ["Si", 0.506, 0.9958, 0.081], ["Si", 0.7498, 0.2502, 0.0817], ["Si", 0.4993, 0.5016, 0.0827], ["Si", 0.7547, 0.7481, 0.0806], ["Si", 0.1279, 0.377, 0.0371], ["Si", 0.3767, 0.1235, 0.0432], ["Si", 0.1237, 0.8672, 0.0421], ["Si", 0.3795, 0.6265, 0.0401], ["Si", 0.6242, 0.378, 0.0418], ["Si", 0.8757, 0.1243, 0.0411], ["Si", 0.6327, 0.8723, 0.0379], ["Si", 0.8785, 0.6252, 0.0373], ["Si", 0.0242, 0.2204, 0.0004], ["Si", 0.2319, 0.0142, 0.0063], ["Si", 0.0367, 0.7206, 0.997], ["Si", 0.256, 0.5082, 0.9967], ["Si", 0.4671, 0.2796, 0.0054], ["Si", 0.7521, 0.0071, 0.9975], ["Si", 0.5235, 0.7292, 0.998], ["Si", 0.7271, 0.5193, 0.9995], ["O", 0.0305, 0.9498, 0.7824], ["Zn", 0.988, 0.0803, 0.5046], ["O", 0.9815, 0.981, 0.4559], ["Zn", 0.8181, 0.0148, 0.5683], ["B", 0.6977, 0.0676, 0.7798], ["Zn", 0.8258, 0.5401, 0.8062], ["O", 0.0133, 0.7724, 0.9523], ["O", 0.7112, 0.3934, 0.7193], ["B", 0.1777, 0.381, 0.8794], ["Zn", 0.582, 0.4264, 0.7675], ["O", 0.6517, 0.5751, 0.5762], ["O", 0.8242, 0.969, 0.9561], ["O", 0.4479, 0.6531, 0.6916], ["O", 0.506, 0.4223, 0.8817], ["Zn", 0.2, 0.4155, 0.5819], ["O", 0.8628, 0.3417, 0.4355], ["O", 0.104, 0.783, 0.848], ["Zn", 0.2767, 0.7977, 0.8337], ["O", 0.2897, 0.9623, 0.9635], ["O", 0.0829, 0.8347, 0.6948], ["O", 0.317, 0.9587, 0.6372], ["O", 0.3007, 0.1332, 0.5924], ["Zn", 0.6641, 0.3973, 0.5932], ["Zn", 0.4265, 0.2312, 0.5608], ["Zn", 0.091, 0.6179, 0.8563], ["O", 0.2409, 0.2011, 0.6843], ["Zn", 0.1438, 0.6227, 0.4992], ["O", 0.6875, 0.1894, 0.9181], ["Zn", 0.0427, 0.1664, 0.9044], ["O", 0.9343, 0.0228, 0.8822], ["O", 0.4755, 0.6876, 0.5971], ["Zn", 0.6073, 0.1212, 0.6141], ["Zn", 0.1883, 0.5269, 0.6745], ["Zn", 0.3667, 0.0621, 0.6823], ["Zn", 0.341, 0.6742, 0.9255], ["O", 0.624, 0.6226, 0.9865], ["Zn", 0.8159, 0.6143, 0.5975], ["O", 0.096, 0.5158, 0.5471], ["O", 0.1279, 0.1304, 0.4211], ["O", 0.1391, 0.6137, 0.9936], ["O", 0.0387, 0.9843, 0.6423], ["O", 0.9134, 0.6335, 0.5498], ["O", 0.3489, 0.0567, 0.7413], ["Zn", 0.3273, 0.1617, 0.8668], ["O", 0.6202, 0.6246, 0.4269], ["Zn", 0.9931, 0.9266, 0.9311], ["O", 0.04, 0.5175, 0.4625], ["O", 0.0383, 0.2766, 0.6985], ["O", 0.052, 0.3422, 0.8781], ["O", 0.2528, 0.3, 0.8985], ["O", 0.3695, 0.0295, 0.9013], ["Zn", 0.4579, 0.9327, 0.7664], ["O", 0.6295, 0.934, 0.8791], ["Zn", 0.8061, 0.3058, 0.7649], ["O", 0.1531, 0.6655, 0.4219], ["O", 0.6362, 0.0963, 0.9819], ["B", 0.2568, 0.2378, 0.8034], ["O", 0.3224, 0.3653, 0.5399], ["O", 0.898, 0.4229, 0.534], ["Zn", 0.6745, 0.1608, 0.5131], ["B", 0.512, 0.7582, 0.7014], ["O", 0.8366, 0.346, 0.8781], ["Zn", 0.9641, 0.3647, 0.48], ["O", 0.4883, 0.4373, 0.4543], ["O", 0.3616, 0.283, 0.8215], ["O", 0.2899, 0.5271, 0.9463], ["O", 0.464, 0.0366, 0.4514], ["Zn", 0.384, 0.4746, 0.4988], ["Zn", 0.9741, 0.3708, 0.6454], ["O", 0.5419, 0.8505, 0.6745], ["O", 0.6942, 0.0286, 0.8197], ["B", 0.457, 0.0284, 0.4969], ["O", 0.4524, 0.3747, 0.7297], ["O", 0.4167, 0.1542, 0.5074], ["O", 0.0657, 0.2825, 0.6032], ["O", 0.4669, 0.7753, 0.9546], ["Zn", 0.1809, 0.754, 0.7391], ["Zn", 0.9768, 0.8017, 0.562], ["O", 0.2067, 0.2928, 0.7699], ["O", 0.3636, 0.9351, 0.5099], ["O", 0.5817, 0.0038, 0.5114], ["Zn", 0.0962, 0.4061, 0.745], ["O", 0.2863, 0.8367, 0.7771], ["Zn", 0.6404, 0.0026, 0.6964], ["B", 0.6132, 0.1755, 0.9509], ["Zn", 0.8199, 0.3094, 0.9374], ["Zn", 0.9173, 0.0067, 0.7444], ["Zn", 0.7053, 0.511, 0.6686], ["O", 0.8048, 0.9223, 0.7064], ["O", 0.0711, 0.0027, 0.5543], ["Zn", 0.7655, 0.0292, 0.902], ["O", 0.7454, 0.682, 0.7864], ["O", 0.0884, 0.0571, 0.7073], ["O", 0.1517, 0.0277, 0.9119], ["B", 0.941, 0.4057, 0.8684], ["O", 0.7958, 0.6494, 0.6932], ["O", 0.6582, 0.2162, 0.4553], ["O", 0.5418, 0.1365, 0.6712], ["Zn", 0.4798, 0.2414, 0.4542], ["B", 0.567, 0.6645, 0.5684], ["Zn", 0.4099, 0.7684, 0.5093], ["O", 0.5114, 0.2489, 0.9567], ["O", 0.8995, 0.7677, 0.618], ["Zn", 0.8766, 0.5131, 0.7191], ["Zn", 0.244, 0.242, 0.5012], ["O", 0.4645, 0.5556, 0.7918], ["Zn", 0.6786, 0.8521, 0.5073], ["O", 0.3185, 0.6316, 0.4986], ["Zn", 0.4799, 0.877, 0.9052], ["O", 0.802, 0.1313, 0.7673], ["O", 0.2142, 0.4863, 0.8602], ["Zn", 0.5698, 0.7003, 0.7971], ["O", 0.7711, 0.7872, 0.4578], ["Zn", 0.1939, 0.9261, 0.5212], ["Zn", 0.4372, 0.5549, 0.6367], ["B", 0.0766, 0.9556, 0.68], ["Zn", 0.3834, 0.5481, 0.738], ["Zn", 0.9597, 0.2732, 0.5569], ["Zn", 0.1966, 0.0062, 0.7724], ["O", 0.6031, 0.2466, 0.5702], ["O", 0.2738, 0.4944, 0.6287], ["O", 0.5354, 0.8711, 0.8173], ["O", 0.5677, 0.7327, 0.5334], ["Zn", 0.93, 0.8248, 0.4809], ["O", 0.76, 0.0369, 0.6203], ["Zn", 0.3995, 0.3897, 0.9277], ["B", 0.9697, 0.5231, 0.5439], ["O", 0.2139, 0.1277, 0.8186], ["B", 0.3634, 0.0345, 0.6069], ["O", 0.4803, 0.005, 0.5939], ["O", 0.0116, 0.5282, 0.676], ["O", 0.838, 0.8836, 0.532], ["B", 0.1219, 0.1835, 0.6952], ["O", 0.7731, 0.4567, 0.9587], ["O", 0.0715, 0.2391, 0.5063], ["O", 0.8175, 0.4459, 0.6246], ["Zn", 0.0089, 0.9325, 0.8387], ["O", 0.8425, 0.1543, 0.5333], ["O", 0.9347, 0.4378, 0.7665], ["O", 0.6063, 0.0411, 0.7537], ["O", 0.3627, 0.3771, 0.9909], ["O", 0.1288, 0.115, 0.9917], ["B", 0.2679, 0.0081, 0.9257], ["O", 0.9731, 0.2398, 0.9535], ["O", 0.348, 0.8485, 0.4229], ["O", 0.3726, 0.7578, 0.8778], ["Zn", 0.3963, 0.4583, 0.8377], ["Zn", 0.9653, 0.7005, 0.6672], ["O", 0.5644, 0.4323, 0.6446], ["O", 0.7043, 0.3963, 0.8075], ["Zn", 0.4681, 0.8454, 0.6217], ["Zn", 0.1188, 0.103, 0.6017], ["O", 0.0829, 0.7888, 0.5102], ["Zn", 0.5663, 0.3076, 0.6879], ["O", 0.3023, 0.2777, 0.4463], ["Zn", 0.8582, 0.9201, 0.6477], ["Zn", 0.3448, 0.2389, 0.7347], ["O", 0.9445, 0.5192, 0.8511], ["Zn", 0.7477, 0.7679, 0.7351], ["B", 0.6178, 0.9421, 0.8381], ["O", 0.5515, 0.7799, 0.7404], ["Zn", 0.6628, 0.3744, 0.8657], ["O", 0.2042, 0.5708, 0.7315]]}, "definitions": "The barrier for holes is the channel's valence edge less the insulator's, and that for electrons is the insulator's conduction edge less the channel's. By our own rule, the glass's valence edge passes over one filled level for every 20 anions, which in oxides usually puts it 0.2 to 0.7 eV under the highest, and with nitrogen can put it further. Its conduction edge passes over up to as many empty levels that are spread over fewer than ten atoms.", "notes_on_the_results": {"why_null": "Most of this design's stacks have no gap, so charge can cross their interfaces and pin the line-up. The mean barriers are left null, as are those of each stack with no gap."}, "run_times": ["r²SCAN and HSE06 on the channel's crystal in our DFT code (8 atoms): 26 s on 16 vCPUs (Intel Xeon).", "melt, quench and vibrations of the glass with PET-MAD, 6 runs (147 atoms): 1,580 to 2,356 s each on 4 vCPUs (Intel Xeon).", "r²SCAN relaxation of the glass in our DFT code, 6 runs (147 atoms): 173 to 1,139 s each on 16 vCPUs (AMD EPYC, Intel Xeon).", "levels of the glass in our DFT code, once with HSE06 and twice with dielectric-dependent PBE0, 6 runs (147 atoms): 688 to 1,293 s each on 16 vCPUs (AMD EPYC, Intel Xeon).", "melt and quench of the insulator on the channel with PET-MAD, 10 runs (251 atoms): 679 to 1,970 s each on 16 vCPUs (AMD EPYC, Intel Xeon).", "r²SCAN relaxation of the stack in our DFT code, 10 runs (251 atoms): 156 to 364 s each on 16 vCPUs (AMD EPYC, Intel Xeon)."]}